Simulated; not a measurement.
{"formula": "MnCr2VO8", "space_group": "Cmmm", "property": "orbital make-up of the electronic states", "method": {"name": "r²SCAN+U (U = 1.7 eV on Mn, 1 eV on Cr and 1 eV on V), with Löwdin's projections of the states", "program": "our DFT code", "known_error": "In our tests on eleven compounds of Cr to Ni, VASP's U, which acts on other orbitals than our DFT code's, gave the d states 1 to 9 points more of the valence edge, in one made the lowest empty state another band's, and moved the d states' centre up by up to 0.4 eV and the anion's p down by up to 0.6 in the five where those were compared, while another choice of orbitals often changes a share by 10 to 60% of itself."}, "notes": ["Our DFT code projects the states on free atoms' orbitals, made orthogonal by Löwdin's method, and our own script averages over energy, so counts and shares are approximate.", "A shell's centre is the mean energy of the middle 80% of its filled states, over all its element's atoms, and its marks are the means around their 10% and 90% points. Its count includes its share of the bonds, so a formally empty shell has one too.", "What a shell has below the lowest energy that is counted, as in the 2s bands of N, O and F, is left out, so its count can be short.", "Energies are from the Fermi level, and states are counted down to −12 eV. A shell may have gaps between its marks, so its centre is a mean and needn't be a level. Weight in a distant band can pull a mark far out, and the centre too.", "The U lowers the filled states of the shell that it acts on and raises the empty ones, so these figures depend on its size.", "Densities of states are of both spins, and are converged to about 5%, except beside narrow peaks and in dips. Those at the Fermi level are averaged over about 0.1 eV, so beside a steep edge they take in its tail.", "The rest of the states lies in shells that aren't named, such as most elements' outer s, or in no orbital, as between the atoms. Most metals' empty p shells aren't projected on, so their neighbours' counts and shares take in part of that weight.", "The remaining notes are on the crystal's structure and ground state.", "r²SCAN+U can choose the wrong magnetic order, or give one to a crystal that really has none."], "caution": "The crystal's structure or ground state is in some doubt; see the notes after the results.", "values": {"filled_shells": {"Mn 3d": {"electrons_per_atom": 4.8, "centre_eV": -4.88, "lower_mark_eV": -6.8, "upper_mark_eV": -2.2}, "Cr 3d": {"electrons_per_atom": 4.0, "centre_eV": -3.07, "lower_mark_eV": -6.2, "upper_mark_eV": -0.7}, "V 3d": {"electrons_per_atom": 2.8, "centre_eV": -4.79, "lower_mark_eV": -6.6, "upper_mark_eV": -1.8}, "O 2p": {"electrons_per_atom": 4.9, "centre_eV": -3.96, "lower_mark_eV": -6.4, "upper_mark_eV": -1.6}}, "states_at_the_fermi_level_per_eV_per_atom": 0.18, "mean_states_per_eV_per_atom_in_ranges_from_the_fermi_level": {"−1.5 to 0 eV": 0.35, "−0.3 to 0 eV": 0.18, "0 to 0.3 eV": 0.19, "0 to 1.5 eV": 0.36}, "shares_at_the_fermi_level_percent": {"O 2p": 49, "Cr 3d": 42, "V 3d": 4, "Mn 3d": 2, "the rest": 3}, "states_at_the_fermi_level_per_eV_per_atom_of_its_element": {"Mn 3d": 0.043, "Cr 3d": 0.46, "V 3d": 0.082, "O 2p": 0.13}}, "structure": {"cell": {"a": 6.266, "b": 6.337, "c": 5.768}, "sites": [["Mn", "2a", 0, 0, 0], ["Cr", "4l", 0, 0.5, 0.2488], ["V", "2d", 0, 0, 0.5], ["O", "4g", 0.2997, 0, 0], ["O", "4h", 0.3009, 0, 0.5], ["O", "8n", 0, 0.1919, 0.2544]], "relaxed_in": "r²SCAN+U (U = 1.7 eV on Mn, 1 eV on Cr and 1 eV on V)", "starting_structure": "a calculated one from the Alexandria database"}, "ground_state": {"method": "r²SCAN+U", "program": "our DFT code", "energy_above_hull_meV_per_atom": 46, "magnetic_order": "ferrimagnetic", "kind_of_order_is_decided_in_this_method": false}, "notes_on_the_results": {"notes": ["Within 1.5 eV of the Fermi level the density of states, per eV and atom and averaged over about 0.1 eV, is highest (0.72) at +1.30 eV. Within 1.5 eV of the Fermi level it is lowest (0.15) at −0.35 eV.", "The remaining notes are on the crystal's structure and ground state.", "The magnetic order is undecided, since the lowest states are too close to rank with confidence.", "The electrons with a U may settle in several states, and this is the lowest that a search found in this cell.", "The crystal comes out as a metal with its U, which suits insulators: a U favours moments, and an order of charges or orbitals that would open a gap can be missed."]}, "run_times": {"this_property": ["Our DFT code, r²SCAN+U single point with density of states (12 atoms, 384 k-points, 2,700-point k-mesh for the density of states, spin-polarised): 66 s on 16 vCPUs (AMD EPYC)."]}}